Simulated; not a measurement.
{"formula": "C10H14NO5P", "space_group": "P2_1", "property": "refractive index and optical absorption", "method": {"name": "r²SCAN+rVV10 by independent particles, moved to HSE06's gap, without excitons, local fields, phonons or spin–orbit coupling", "program": "dft", "known_error": "In our tests on three crystals of molecules or rare-gas atoms the refractive index was 6 to 9% too high, partly because their relaxed cells are denser than the measured ones."}, "notes": ["Local fields, which are strong in a molecule or a molecular ion, would lower the index most along its bonds, and can halve the birefringence, though they hardly changed a carbonate's.", "The onsets rest on HSE06's gap, which is too narrow in such crystals, and leave out excitons, which lower a real edge and so take back much of that error, or reverse it. In our two tests, that gap lay 0.3 and 0.4 eV above the measured edge of absorption.", "The remaining notes are on the crystal's structure and ground state.", "In a crystal of molecules, the gap in r²SCAN+rVV10 was typically 35 to 45% narrower than by G₀W₀ in our tests."], "values": {"refractive_index_at_long_wavelengths": 1.66, "electronic_permittivity": 2.75, "refractive_index_at_589_nm": 1.69, "refractive_index_at_589_nm_by_polarisation": {"along b": 1.63, "perpendicular to the bc plane": 1.68, "along c": 1.74}, "birefringence_at_long_wavelengths": 0.095, "birefringence_at_589_nm": 0.106, "abbe_number": 36, "onset_of_direct_absorption_at_1_per_μm_eV": 5.16, "onset_above_band_gap_eV": 0.53, "onset_of_direct_absorption_at_10_per_μm_eV": 5.52, "direct_absorption_at_589_nm_per_μm": 0, "efficiency_of_an_ideal_solar_cell_0.5_μm_thick_by_direct_absorption_percent": 0.0}, "structure": {"cell": {"a": 4.792, "b": 5.177, "c": 22.731, "beta": 94.37}, "sites": [["C", "2a", 0.0423, -0.0528, 0.0928], ["C", "2a", 0.0031, 0.8812, 0.151], ["C", "2a", 0.0285, 0.634, 0.3493], ["C", "2a", 0.1172, 0.3313, 0.9535], ["C", "2a", 0.1268, 0.3239, 0.2724], ["C", "2a", 0.2009, 0.1989, 0.8377], ["C", "2a", 0.2065, 0.3261, 0.6438], ["C", "2a", 0.1816, 0, 0.2007], ["C", "2a", 0.3195, 0.1496, 0.9421], ["C", "2a", 0.3617, 0.0845, 0.884], ["H", "2a", 0.2021, 0.0874, 0.0838], ["H", "2a", 0.0815, 0.3828, 0.9986], ["H", "2a", 0.1341, 0.4805, 0.6139], ["H", "2a", 0.2351, 0.147, 0.7926], ["H", "2a", 0.1935, 0.7621, 0.4949], ["H", "2a", 0.2119, 0.7326, 0.3343], ["H", "2a", 0.2759, 0.4096, 0.6865], ["H", "2a", 0.262, 0.8871, 0.6997], ["H", "2a", 0.2907, 0.8521, 0.2282], ["H", "2a", 0.3378, 0.1304, 0.1849], ["H", "2a", 0.3832, 0.2335, 0.6251], ["H", "2a", 0.4442, 0.0594, 0.9783], ["H", "2a", 0.5211, 0.9451, 0.8746], ["H", "2a", 0.5571, 0.318, 0.4202], ["P", "2a", 0.1344, 0.4842, 0.4201], ["O", "2a", 0.0003, 0.1416, 0.2375], ["O", "2a", 0.1177, 0.8644, 0.5553], ["O", "2a", 0.2856, 0.6934, 0.4596], ["O", "2a", 0.3581, 0.2762, 0.4076], ["O", "2a", 0.3741, 0.3832, 0.2715], ["N", "2a", 0.0555, 0.9339, 0.693]], "relaxed_in": "r²SCAN+rVV10", "starting_structure": "a measured one from the Crystallography Open Database"}, "ground_state": {"method": "r²SCAN+rVV10", "program": "dft", "energy_above_hull_meV_per_atom": 168, "magnetic_order": "none"}, "notes_on_the_results": {"notes": ["Every transition is moved up by 0.88 eV, which makes the least direct gap 5.05 eV, as in HSE06. The band gap in HSE06 is 4.63 eV, and without phonons nothing is absorbed between the two.", "The transition across r²SCAN+rVV10's least direct gap, at Γ, is forbidden or nearly so: its Kane energy 2|p|²/m is under 0.01 eV. The first transition at that point whose mean Kane energy is 1 eV or more lies 0.77 eV higher.", "Some polarisation reaches 1 per μm at 5.14 eV, and at 5.58 eV all of them do, a spread of 0.43 eV. The first polarisation lies at 7° from a and the last along c, 81° apart.", "Up to 12 eV, the mean ε₂, smoothed by 0.1 eV, has peaks of 4.5 at 6.1 eV, 1.6 at 7.3 eV and 1.1 at 8.5 eV.", "The remaining notes are on the crystal's structure and ground state.", "Its volume ends 8% smaller and its cell's b ends 6% shorter than in the measured structure from which it began. The calculation leaves out thermal and zero-point expansion."]}, "run_times": {"this_property": ["HSE06 single point with band energies (62 atoms, 12 k-points, bands at 7 k-points): 39 s on 16 vCPUs (AMD EPYC).", "r²SCAN+rVV10 single point with independent-particle optics (62 atoms, 30 k-points, 236 bands, k·p interpolation between the k-points): 56 s on 16 vCPUs (AMD EPYC).", "r²SCAN+rVV10 single point with independent-particle optics (62 atoms, 30 k-points, 1 k-point for the optics, 91 empty bands): 36 s on 16 vCPUs (AMD EPYC).", "Together these used 35 vCPU-minutes."]}}